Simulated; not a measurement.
{"formula": "Sr3Al2N4", "space_group": "Pnna", "property": "Seebeck coefficient against doping and temperature", "of": {"carriers": "holes"}, "method": {"name": "Boltzmann equation at a constant relaxation time, on HSE06's bands with spin–orbit coupling, as our own script fitted them to its levels and r²SCAN's", "program": "The DFT code and BoltzTraP2 26.3.1", "known_error": "In our only tests with gaps over 1 eV in r²SCAN, on three oxides and TiCoSb, whose gaps reach 2.2 eV, it fell short of all 14 measured coefficients, typically by a third. Our checks add no k-points between the lines that a note describes, so a value can occasionally be off by several times what they show, above all where many bands cross near an edge, as in a supercell."}, "notes": ["Each mass is that of one parabolic band with as many holes and the same conductivity or Seebeck coefficient.", "The values without an axis are for grains of all orientations side by side.", "While one sign of carrier conducts, the coefficient depends on how the relaxation time changes with energy, and not on its length. The second set of values has scattering in proportion to the density of states, which in doped crystals missed measurements by more, nearly always falling short, and sometimes had the wrong sign.", "The highest power factor is sought among the dopings of 10¹⁷ to 10²¹ per cm³ that give the coefficient the carriers' own sign, and leave the Fermi level within 0.5 eV of the gap.", "Doping only moves the Fermi level in the static crystal's bands, which is crude at 10²¹ per cm³. Phonon drag and polarons are left out, and whether the crystal can be so doped or so heated isn't calculated.", "The remaining notes are on the crystal's structure and ground state.", "The gap in r²SCAN is typically 20 to 30% too narrow, by our tests."], "caution": "The crystal's structure or ground state is in some doubt; see the notes after the results.", "values": {"net_doping_per_cm3": [1e+18, 1e+19, 1e+20, 1e+21], "seebeck_coefficient_microvolt_per_K": {"300 K": [715, 516, 318, 123], "600 K": [761, 563, 364, 162], "900 K": [780, 582, 383, 180]}, "seebeck_coefficient_with_scattering_by_density_of_states_microvolt_per_K": {"300 K": [696, 497, 300, 109], "600 K": [759, 560, 362, 167], "900 K": [786, 588, 389, 190]}, "seebeck_coefficient_by_axis_microvolt_per_K": {"a": {"300 K": [715, 516, 318, 122], "600 K": [756, 558, 359, 155], "900 K": [775, 577, 378, 174]}, "b": {"300 K": [762, 564, 367, 177], "600 K": [810, 611, 412, 207], "900 K": [819, 620, 421, 216]}, "c": {"300 K": [701, 503, 304, 103], "600 K": [740, 541, 342, 138], "900 K": [757, 559, 360, 155]}}, "conductivity_over_relaxation_time_1e18_per_ohm_m_s": {"300 K": [0.0075, 0.075, 0.74, 7.0], "600 K": [0.0062, 0.062, 0.62, 5.7], "900 K": [0.0052, 0.052, 0.51, 4.7]}, "conductivity_over_relaxation_time_by_axis_1e18_per_ohm_m_s": {"a": {"300 K": [0.006, 0.06, 0.6, 5.6], "600 K": [0.0049, 0.049, 0.49, 4.5], "900 K": [0.0039, 0.039, 0.39, 3.6]}, "b": {"300 K": [0.0036, 0.036, 0.37, 4.3], "600 K": [0.0046, 0.046, 0.46, 4.9], "900 K": [0.0047, 0.047, 0.47, 4.7]}, "c": {"300 K": [0.013, 0.13, 1.3, 11], "600 K": [0.0092, 0.092, 0.91, 7.8], "900 K": [0.0069, 0.068, 0.68, 5.9]}}, "fermi_level_below_the_valence_band_top_eV": {"300 K": [-0.16, -0.1, -0.04, 0.04], "600 K": [-0.36, -0.24, -0.12, 0.01], "900 K": [-0.58, -0.4, -0.22, -0.03]}, "conductivity_mass_in_electron_masses": {"300 K": [3.8, 3.8, 3.8, 4.0], "600 K": [4.5, 4.5, 4.6, 4.9], "900 K": [5.5, 5.5, 5.5, 6.0]}, "seebeck_mass_in_electron_masses": {"300 K": [5.6, 5.5, 5.5, 4.7], "600 K": [4.0, 4.0, 3.9, 3.4], "900 K": [3.1, 3.1, 3.0, 2.7]}, "highest_power_factor_over_relaxation_time_1e10_W_per_m_K2_s": {"300 K": 12, "600 K": 16, "900 K": 15}, "doping_at_that_power_factor_per_cm3": {"300 K": 5e+20, "600 K": 7e+20, "900 K": 9e+20}, "seebeck_coefficient_at_that_power_factor_microvolt_per_K": {"300 K": 174, "600 K": 190, "900 K": 194}, "gap_of_these_bands_eV": 3.01}, "structure": {"cell": {"a": 5.908, "b": 9.981, "c": 9.565}, "sites": [["Sr", "4c", 0.25, 0, 0.0949], ["Sr", "8e", 0.1167, 0.1551, 0.4151], ["Al", "4c", 0.25, 0, 0.77], ["Al", "4d", 0.6697, 0.25, 0.25], ["N", "8e", 0.0205, 0.0973, 0.6703], ["N", "8e", 0.132, 0.646, 0.6283]], "relaxed_in": "r²SCAN", "starting_structure": "a calculated one from the Materials Project"}, "ground_state": {"method": "r²SCAN", "program": "dft", "energy_above_hull_meV_per_atom": 0, "magnetic_order": "none"}, "notes_on_the_results": {"notes": ["The bands are r²SCAN's, corrected by a fit to HSE06's own levels at 36 k-points. Near the edges the fit misses a point that is left out of it by about 3 meV, on average.", "The bands have a gap of 3.01 eV, against a gap of 2.43 eV in r²SCAN with spin–orbit coupling.", "Within 0.3 eV of their top, the valence bands have maxima at the zone-boundary point k = (0, 0.5, 0.5) (one valley, shared by 2 bands). Here k is in the reciprocal axes of the conventional cell. Valleys with a barrier of under 15 meV between them count as one. Where two bands cross, the interpolation can make the crossing look like a valley.", "The sums count the calculated bands' states within 1.2 eV of the band edges, with BoltzTraP2's limit on the Fermi function's argument (fd._FD_XMAX) set to 60. For the second set, our script finds the mean squared velocity at each energy in bins of 0.005 meV, on up to eight randomly shifted k-meshes.", "BoltzTraP2 interpolated the bands from 288 k-points that symmetry leaves distinct, and misses further points near the edges by about 1 meV. The crystal's lattice planes lie up to 10.0 Å apart, so each k-point near a band edge was put on a line of 12 across the zone, at right angles to those planes. As a check, the sums were repeated with lines of half as many, and with a Fourier series that is smoother from one line to the next, each time with other random shifts. That changes the given tables of Seebeck coefficients and conductivities by 3% or less, with a coefficient's size taken as at least 86 μV/K and at most 500.", "The remaining notes are on the crystal's structure and ground state.", "Learned potentials relaxed some other structures of this formula and put them higher, and DFT didn't calculate them, so one may still be lower."]}, "run_times": {"this_property": ["r²SCAN+SOC single point with band energies, 6 runs (36 atoms, 16 k-points): from 24 s (bands at 5 k-points) to 66 s (bands at 46 k-points) on 16 vCPUs (AMD EPYC), summing to 4.5 min.", "Gaussian-process model of a hybrid's correction to the bands, 3 runs: 2 s each on 4 vCPUs (AMD EPYC), summing to 6 s.", "HSE06+SOC single point with band energies, 5 runs (36 atoms, 12 k-points, bands at 6 k-points, light settings): 94 s to 2.4 min each on 32 vCPUs (AMD EPYC), summing to 10 min.", "r²SCAN+SOC single point with band energies, 3 runs (36 atoms, 16 k-points): from 94 s (bands at 61 k-points) to 4.9 min (bands at 62 k-points) on 16 vCPUs (Intel Xeon), summing to 10 min.", "BoltzTraP2, band interpolation and Boltzmann transport, 3 runs (36 atoms, 24 bands): from 12 s (195 irreducible k-points) to 20 s (288 irreducible k-points) on 4 vCPUs (AMD EPYC), summing to 49 s.", "BoltzTraP2, band interpolation and search for valleys (36 atoms, 24 bands, 110 irreducible k-points): 2 s on 4 vCPUs (AMD EPYC).", "Together these used 9.4 vCPU-hours."]}}